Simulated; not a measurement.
{"step": "Mo(NH2)Br2* → Mo(NH)Br2* + H*", "face": "β-Mo₂N(001)", "about": "Part of a network of reactions for the thermal atomic layer deposition of Mo2N on itself. The slab was cut from the crystal at rev-vdW-DF2's lattice (a = 4.244, c = 7.987 Å), and is 10.3 Å thick, with its lowest 67% of atoms held and Mo and N outermost. In rev-vdW-DF2 it had the lowest surface energy of 12 endings with the film's own formula, of 8 low-index faces that aren't polar, each in its smallest cell. In rev-vdW-DF2's tests of this slab with Cl, CO and an adatom, a finer k-mesh than the energies' moved an energy of adsorption by up to 0.03 eV (1.3%), a wider cell (where the site was the same) by 0.01 eV (0.4%), and more held layers by 0.01 eV (0.6%), where the percentages are of those energies' mean size. In rev-vdW-DF2 3.5% of the bulk crystal's phonon modes are imaginary, down to 125i cm⁻¹, so it may distort, though this slab didn't. By that functional's static energies this ending would take up more N wherever the film is stable, so a lone fragment here binds to a face that would probably be partly covered. Vibrations are taken on a rigid slab, so by the reduced mass the stretch of a bond to one of its N, other than H's, can be a quarter or more too low. The film is taken to be this form of the crystal, though it may grow in another, or be amorphous.", "method": "Plane-wave PAW DFT in our DFT code. rev-vdW-DF2 made the structures and vibrations, from starts that learned potentials proposed, and r²SCAN+rVV10, optB88-vdW and RPBE are single points on those structures. optB88-vdW is close kin to rev-vdW-DF2, so their agreement shows little, and RPBE has no dispersion, so it binds large fragments too weakly. A star marks what is adsorbed. Each fragment is alone in its cell on a clean face, where a film that grows is crowded and rough. Energies are electronic, with no zero-point energy unless they say so. The slab is Mo72N36, with its lowest 72 atoms held, in a cell of 1.08 nm² by 27.5 Å, with a dipole correction. Its k-mesh is 2×2 shifted for structures and 3×3 shifted for energies, which are extrapolated from a Gaussian smearing of 0.2 eV. Each energy had a search for lower electronic states. rev-vdW-DF2's also tested for a magnet, and the other methods have spin only where it found one. Wavenumbers are with the slab held still, so by the reduced mass the stretch of a bond to one of its atoms is too low, by up to about half where that atom is much the lighter. Reactants and products are each at their lowest found, and apart, from runs that aren't among those timed here. Atoms count as bonded within 1.22 times the sum of their covalent radii plus 0.1 Å, and hollows of different stacking aren't told apart.", "search": "The learned potential PET-MAD began 18 scans and 40 guesses with the bonds half made, and refined the lowest, which it also tried at 24 other places. Another learned potential climbed from 32 copies of the lowest tops. DFT tried 2 of the lowest paths, and a lower one may exist. Moves between sites and conformers are taken to be faster than the step. One calculator jumped between all these structures, which is the likely cause of any warning on its trajectory's energy.", "known_errors": ["Against 15 barriers of small molecules on Ru, Rh, Ir and NiAl, derived from measurements (three are those of functionals that match molecular beams, one of them RPBE), the mean absolute error was 0.41 eV (46% of the mean size) in rev-vdW-DF2, 0.50 (55%) in r²SCAN+rVV10, 0.35 (39%) in optB88-vdW and 0.16 (18%) in RPBE. On average rev-vdW-DF2 put the 7 from the gas 0.56 eV (77%) too low, the 5 splittings on the surface 0.29 eV (31%) too low and the 3 recombinations 0.28 eV (22%) too high. In rev-vdW-DF2, 29 differences between them of over 0.2 eV (0.87 on average) were 58% off, and 86% had the right sign. So rev-vdW-DF2 missed our pass mark (0.2 eV and 25%, with differences under 50% off and 85% right in sign). RPBE met it. Trends between faces are barely tested. No measured case had a halogen, a precursor or a large ligand, or was on Mo or a silicide.", "In all 26 whole reactions that were checked against tabulated enthalpies (of metal halides, carbonyls and RuO₄), all four methods put the way from the gaseous precursor to the film too far uphill, by a mean 1.6 to 1.9 eV a molecule (47% to 57% of the mean size). Their spread doesn't show this error, and how it's shared among the steps is unknown.", "A random 162 steps were searched again on PET-MAD alone, about three times as hard and from another seed. In rev-vdW-DF2 its top was over 0.1 eV lower (about 14% of a typical barrier) in 24, and that much higher in 11. Only 10 of the lower ones were converged saddles that lead to the products, and those were at most 0.5 eV lower.", "As a test of the program alone, VASP made r²SCAN+rVV10 single points on the same structures for 1099 steps of smaller fragments without spin. Its barriers differed from our DFT code's by a mean 0.004 eV (0.6% of their mean size), and by at most 0.03."], "outcome": "The top is a saddle that was converged on DFT's forces, with a negative curvature along its mode. DFT relaxations from its two sides gave the structures before and after it. Those could stop at 0.05 eV/Å, so either may be a shelf and no true minimum.", "top_above_the_reactants_eV": {"r²SCAN+rVV10": 1.61, "optB88-vdW": 1.51, "RPBE": 1.31}, "reaction_energy_eV": {"rev-vdW-DF2": -0.04, "r²SCAN+rVV10": -0.02, "optB88-vdW": 0.05, "RPBE": -0.01, "range": "0.09 eV, of values near zero (0.09 eV without RPBE)", "signs": "differ"}, "rates": {"about": "By transition-state theory, at kT/h over the highest in free energy of the top and the two sides, with no tunnelling, diffusion or count of equivalent paths. Where two fragments meet, a constant is per site, and is to be multiplied by both coverages. The adsorbate's atoms vibrate harmonically on a rigid slab, with imaginary modes and those under 50 cm⁻¹ raised to that, which understates the entropy of what is loosely bound.", "°C": [200, 300, 400], "forward": {"rev-vdW-DF2_zero_point_change_to_the_top_eV": -0.24, "rev-vdW-DF2_prefactor_over_the_top_at_300_°C_per_s": "1.7e+13", "log10_rate_constant_per_s": {"rev-vdW-DF2": [0.7, 3.0, 4.6], "r²SCAN+rVV10": [-1.4, 1.2, 3.1], "optB88-vdW": [-0.4, 2.1, 3.8], "RPBE": [1.8, 3.9, 5.3], "range": [3.2, 2.7, 2.2], "range_without_RPBE": [2.1, 1.8, 1.5]}}, "backward": {"rev-vdW-DF2_zero_point_change_to_the_top_eV": -0.05, "rev-vdW-DF2_prefactor_over_the_top_at_300_°C_per_s": "4.8e+13", "log10_rate_constant_per_s": {"rev-vdW-DF2": [-1.3, 1.3, 3.2], "r²SCAN+rVV10": [-3.2, -0.2, 1.9], "optB88-vdW": [-1.4, 1.3, 3.2], "RPBE": [0.0, 2.5, 4.2], "range": [3.2, 2.7, 2.3], "range_without_RPBE": [1.9, 1.5, 1.3]}}}, "in_rev-vdW-DF2": {"apart": {"Mo(NH2)Br2*": "Mo to 3 Mo and 1 N; Br to 2 Mo; Br to 1 Mo; N to 1 Mo", "Mo(NH)Br2*": "Mo to 4 Mo and 1 N; Br to 1 Mo (×2); N to 2 Mo", "H*": "H to 4 Mo"}, "along_the_path": {"before": {"eV_against_the_top_on_the_structures_mesh": -1.22, "parting_N4–H5_Å": 1.02, "bonded": "Mo to 5 Mo; Br to 1 Mo (×2); N to 1 Mo"}, "top": {"eV_against_the_top_on_the_structures_mesh": 0.0, "parting_N4–H5_Å": 1.44, "bonded": "Mo to 4 Mo; Br to 1 Mo (×2); N to 1 Mo; H to 2 Mo"}, "after": {"eV_against_the_top_on_the_structures_mesh": -1.16, "parting_N4–H5_Å": 2.82, "bonded": "Mo to 4 Mo; Br to 1 Mo (×2); N to 1 Mo; H to 4 Mo"}}, "at_the_top": {"bonds_to_the_slab_Å": {"Mo1–Mo(s)": [2.61, 2.78, 2.9, 3.21], "Br2–Mo(s)": [2.68], "Br3–Mo(s)": [2.67], "N4–Mo(s)": [2.12], "H5–Mo(s)": [2.01, 2.17]}, "own_bonds_Å": {"Mo1–Br2": 2.54, "Mo1–Br3": 2.55, "Mo1–N4": 1.91, "N4–H6": 1.03}, "bader_charge_e": -0.83, "bader_charges_e": {"Mo1": 0.92, "Br2": -0.51, "Br3": -0.51, "N4": -1.07, "H5": -0.03, "H6": 0.35}, "work_function_eV": {"clean": 4.15, "with_it": 4.27}, "d_band_centre_of_the_bonded_atoms_when_clean_eV": -0.31, "largest_move_of_a_slab_atom_Å": 0.18, "wavenumbers_cm-1": "1280i 45 49 68 80 117 123 127 179 217 243 385 540 587 661 835 1159 3205", "structure_Å": "Mo1 0.00 0.00 1.70; Br2 2.08 -1.27 2.44; Br3 -1.29 2.06 2.46; N4 -1.47 -1.21 1.81; H5 -1.73 -2.45 1.12; H6 -2.39 -1.08 2.26; Mo(s) -1.28 -1.09 -0.30; Mo(s) 1.71 1.85 -0.29; Mo(s) -1.19 1.86 -0.20; Mo(s) 1.74 -1.03 -0.21; Mo(s) -1.33 -4.07 -0.26"}}, "run_times": ["a search for a fragment's poses with the learned potential PET-MAD (114 atoms): 527 s on 16 vCPUs (AMD EPYC).", "a search for a step's saddles with the learned potential PET-MAD (114 atoms): 1,709 s on 16 vCPUs (AMD EPYC).", "rev-vdW-DF2 search for a saddle and its ends in our DFT code, with the learned potential PET-MAD choosing the steps, 2 runs (114 atoms): 707 to 2,617 s each on 16 vCPUs (AMD EPYC, Intel Xeon).", "rev-vdW-DF2 relaxation of a slab in our DFT code (108 atoms): 56 s on 16 vCPUs (AMD EPYC).", "rev-vdW-DF2 single point on a slab in our DFT code, with a search for lower electronic states, 3 runs (108 to 114 atoms): 31 to 1,487 s each on 16 vCPUs (AMD EPYC, Intel Xeon).", "r²SCAN+rVV10 single point on a slab in our DFT code, with a search for lower electronic states, 2 runs (108 to 114 atoms): 227 to 782 s each on 16 vCPUs (AMD EPYC, Intel Xeon).", "optB88-vdW single point on a slab in our DFT code, with a search for lower electronic states, 2 runs (108 to 114 atoms): 95 to 117 s each on 16 vCPUs (AMD EPYC, Intel Xeon).", "RPBE single point on a slab in our DFT code, with a search for lower electronic states, 2 runs (108 to 114 atoms): 97 to 122 s each on 16 vCPUs (AMD EPYC, Intel Xeon).", "searches for saddles and their ends with a learned potential, and not DFT (114 atoms): 18 s on one shared H100.", "rev-vdW-DF2 force constants of an adsorbate by finite differences in our DFT code (114 atoms): 1,379 s on 16 vCPUs (Intel Xeon)."]}